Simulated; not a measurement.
{"subject": "A step of wet etching: the Ge–Si bond of Ge(SiH₃)(OH)₂–SiH₃, attacked in water by Cl₂, as an oxidant, with 3 further water molecules", "context": "The cluster is a free molecule that stands for one site of SiGe, with no lattice to hold it. The etchant is met in HCl with an oxidant. Clusters and etchants are crossed systematically, so this needn't be a workable etch, and one step's rate isn't a film's etch rate.", "cluster_smiles": "[OH][Ge:1]([OH])([SiH3])[SiH3:2]", "etchant_smiles": "[Cl:3][Cl:4]", "numbered_atoms": "1 is the centre, 2 leaves it, and 3 or an atom like it attacks, and parts from 4. Protons on N, O, S and halogens are free to move, so the names are of the starting forms.", "total_charge": 0, "method": {"search": "A learned potential (OrbMol-v2), with a correction for the solvent that we fitted to DFT, searched at random for the complexes, intermediates and saddles, with protons passing directly or by way of the other molecules. It kept only paths on which the named etchant breaks the named bond, though a water may bind the centre too, and which leave the cluster's other bonds whole. So an attack by another of the molecules, on another bond or on a capping group may be faster. Most of that search ran on a quicker network that we taught to copy the potential, which then refined the lowest. All structures are closed shells, so no path by way of radicals, or of the solid's own electrons and holes, was searched.", "structures_and_vibrations": "B3LYP-D4 in PySCF, in a C-PCM continuum of water with SMD's radii (but at least 2 Å for metals), then converged the lowest candidates, followed each saddle downhill to both its ends by relaxations in short steps, and gave the vibrations, by differences of its forces. Its basis is def2-SVP on H to F, and def2-TZVP on heavier atoms without the main groups' f functions, with diffuse functions on N, chalcogens and halogens. Every structure, vibration and energy here is from DFT or beyond. ", "energies": "Final energies are single points by PySCF, in the def2-TZVPD basis with density fitting, in SMD's continuum of water at 25 °C, with SMD18's radii for Br and I and at least 2 Å for each metal. Elements past Kr have def2's scalar-relativistic core potentials, and there is no other relativity, no spin–orbit coupling and no counterpoise correction. The second continuum is C-PCM, with 1.2 times the van der Waals radii (1.32 Å for H, and at least 2.4 Å for metals) and no surface tensions. The values in a vacuum are on the same structures. There most ions with two or more negative charges don't bind their last electrons, which only the basis holds in. CCSD(T) is a composite estimate of its basis limit in a vacuum, with ωB97M-V's solvation energy added: Hartree–Fock in quadruple zeta, MP2's correlation extrapolated from triple and quadruple zeta (both by PySCF), and Psi4's DLPNO-CCSD(T) less its local MP2 in triple zeta, with its normal cut-offs, but for a tight one on pairs and looser ones on triples. The bases are jun-cc-pV(n+d)Z for H, B to F and Al to Cl, cc-pwCVnZ for the d block, and aug-cc-pwCVnZ less its highest diffuse shell for the heavier p block, with core potentials from Cu on. The d block's outer cores and the heavier p block's d shells are correlated, and other cores are frozen. On 14 small reactions of ours, the local approximation was 0.014 eV (0.6% of their mean size) from canonical CCSD(T) on average, and at most 0.04 eV (3%), and bound every complex a little too weakly.", "charges_and_bond_orders": "Charges, Wiberg's bond orders (both in intrinsic atomic orbitals) and frontier levels are ωB97M-V's in SMD. Atoms are numbered by their lines in that point's own structure, and angles are in degrees.", "free_energies": "A free energy adds to each method's energy the zero-point and thermal terms of a rigid rotor and harmonic oscillator, with Grimme's free-rotor entropy for soft modes, at 1 mol/L. Each state is the lowest arrangement that was found for it, with no symmetry number or entropy of conformers, so values are for one bond. Changes of conformer and of hydrogen bonds, the moves of protons away from an intermediate's centre or within the reactants' and products' complexes, and a metal's uptake of water are all taken to be fast.", "barriers_and_rates": "The barrier is the largest rise in free energy along the path, from the separate reactants, their complex, or any intermediate that is reached before that rise's top. B3LYP-D4, with estimated thermal terms, judges which minima off the path are so reached. But where such a minimum seemed deep enough to raise the barrier, and its way in lay within about 30 kJ/mol of that top, ωB97M-V at 25 °C settles it for all methods. Every method's barrier is along the path that is lowest by ωB97M-V, which needn't be its own lowest. Rates are Eyring's, with no tunnelling or recrossing. The continuum is that of pure water at 25 °C at every temperature, which is a rough stand-in for a hot or concentrated bath, and its own entropy is counted in the energy. Bringing molecules together costs a gas's entropy here, so a barrier from the separate reactants probably grows too fast with temperature, by roughly 15 kJ/mol in 100 K, and these rates give no reliable activation energy."}, "known_errors": "These calculations missed their check against measurements, in every method. On 31 measured rates of molecules in water, ωB97M-V's barriers are 13 kJ/mol (17%) off on average, which is over a hundredfold in rate. It orders 49 of 53 clearly different pairs of molecules' rates rightly, but its differences are about as far off as the measured ones are large. Against 19 etch rates of Si, Ge and their compounds, each taken as one site's barrier, it's 27 kJ/mol (30%) off, and orders only 16 of 21 clear pairs rightly, so it doesn't predict selectivities. Its 22 activation energies are 30 kJ/mol (51%) too low on average. No molecule tested an oxidation, fluoride's attack on Si, or any bond of Si or Ge but Si–O, and nothing tested HfO₂, ZrO₂, a low-k film or any III–V compound but AlN. For bonds of Ge, ωB97M-V rightly makes SiGe slower than Si in TMAH, but with a barrier 40 kJ/mol (46%) too high. That of Ge in H₂O₂ is 57 (83%) too high, which wrongly makes it slower than Si there, though it really etches far faster. The products' complex is the lowest oxidised form that was found, which may lie further steps beyond the last saddle. In our own tests, three new searches in place of the one, with an earlier and less thorough way of following them up, moved 102 barriers by 4 kJ/mol (6%) on average, 13 of them by over 10, and by at most 26. Converging and vibrating the structures again in a triple-zeta basis on every atom moved 21 smaller cases' barriers by 1.2 kJ/mol (1.4%) on average, and by at most 4. The forces leave out the grid's response. Adding it, on a finer grid, moved 34 structures' free energies by 0.3 kJ/mol on average (0.4% of a typical barrier), and by at most 3.", "separate_reactants": {"about": "The zero of every level is the cluster alone at 1 mol/L, and the etchant together with its waters at 1 mol/L, each in the continuum.", "cluster": {"centre": "Ge2", "centre's_charge": 0.85, "centre's_neighbours": [{"atoms": "Ge2–Si5", "group": "SiH₃, which leaves", "length_ang": 2.409, "bond_order": 0.93, "charge": 0.41}, {"atoms": "Ge2–O1", "group": "OH", "length_ang": 1.83, "bond_order": 0.74, "charge": -0.89, "hydrogen_bonds_accepted": 0, "angle_from_the_leaving_atom": 109}, {"atoms": "Ge2–O3", "group": "OH", "length_ang": 1.83, "bond_order": 0.74, "charge": -0.89, "hydrogen_bonds_accepted": 0, "angle_from_the_leaving_atom": 110}, {"atoms": "Ge2–Si4", "group": "SiH₃", "length_ang": 2.398, "bond_order": 0.96, "charge": 0.44, "angle_from_the_leaving_atom": 123}], "highest_filled_eV": -9.511, "lowest_empty_eV": 0.824}, "etchant_with_its_waters": {"molecules": "Cl₂ + 3 H₂O", "highest_filled_eV": -10.722, "imaginary_modes_counted_as_real_per_cm": ["30i"]}}, "mechanism": "oxidation in one step", "lowest_path_found": [{"point": "the reactants' complex", "molecules": "GeSi₂H₈O₂ + Cl₂ + 3 H₂O", "free_energy_at_25_C_kJ_per_mol": {"ωB97M-V": 17.4, "PBE0-D3(BJ)": 13.4, "r²SCAN-D4": 14.3, "LC-ωPBE-D3(BJ)": 15.8, "ωB97M-V in C-PCM": 16.5}, "energy_without_thermal_terms_by_ωB97M-V_kJ_per_mol": -41.1, "centre": "Ge2", "centre's_charge": 0.82, "centre's_neighbours": [{"atoms": "Ge2–Si5", "group": "SiH₃, which leaves", "length_ang": 2.405, "bond_order": 0.94, "charge": 0.43}, {"atoms": "Ge2–O1", "group": "OH", "length_ang": 1.834, "bond_order": 0.74, "charge": -0.83, "hydrogen_bonds_accepted": 1, "angle_from_the_leaving_atom": 104}, {"atoms": "Ge2–O3", "group": "OH", "length_ang": 1.84, "bond_order": 0.71, "charge": -0.82, "hydrogen_bonds_accepted": 1, "angle_from_the_leaving_atom": 108}, {"atoms": "Ge2–Si4", "group": "SiH₃", "length_ang": 2.405, "bond_order": 0.95, "charge": 0.44, "angle_from_the_leaving_atom": 124}]}, {"point": "saddle 1", "what": "Between the two ends of its descents, Ge2–Cl6 forms, Si5–Cl6 forms, Ge2–Si5 breaks and Cl6–Cl7 breaks.", "unstable_mode_per_cm": "207i", "that_mode_mostly_changes": ["Si5–Cl6", "Cl6–Cl7", "Ge2–Si5", "Ge2–Cl6"], "free_energy_at_25_C_kJ_per_mol": {"ωB97M-V": 81.1, "PBE0-D3(BJ)": 55.4, "r²SCAN-D4": 42.9, "LC-ωPBE-D3(BJ)": 92.4, "ωB97M-V in C-PCM": 81.5}, "energy_without_thermal_terms_by_ωB97M-V_kJ_per_mol": 22.5, "centre": "Ge2", "centre's_charge": 0.91, "centre's_neighbours": [{"atoms": "Ge2–Si5", "group": "SiH₃(Cl), which leaves", "length_ang": 2.603, "bond_order": 0.69, "charge": 0.39}, {"atoms": "Ge2–O1", "group": "OH", "length_ang": 1.809, "bond_order": 0.74, "charge": -0.85, "hydrogen_bonds_accepted": 1, "angle_from_the_leaving_atom": 102}, {"atoms": "Ge2–O3", "group": "OH", "length_ang": 1.793, "bond_order": 0.8, "charge": -0.88, "hydrogen_bonds_accepted": 0, "angle_from_the_leaving_atom": 97}, {"atoms": "Ge2–Si4", "group": "SiH₃", "length_ang": 2.402, "bond_order": 0.92, "charge": 0.45, "angle_from_the_leaving_atom": 128}, {"atoms": "Ge2–Cl6", "group": "Cl(Cl)(Si)", "length_ang": 2.918, "bond_order": 0.14, "charge": 0.02, "hydrogen_bonds_accepted": 0, "angle_from_the_leaving_atom": 59}], "other_changing_bonds": [{"atoms": "Si5–Cl6", "length_ang": 2.725, "bond_order": 0.21}, {"atoms": "Cl6–Cl7", "length_ang": 2.2, "bond_order": 0.73}]}, {"point": "the products' complex", "molecules": "GeSi₂H₇O₂Cl + Cl⁻ + H₃O⁺ + 2 H₂O", "free_energy_at_25_C_kJ_per_mol": {"ωB97M-V": -356.8, "PBE0-D3(BJ)": -348.3, "r²SCAN-D4": -352.0, "LC-ωPBE-D3(BJ)": -359.7, "ωB97M-V in C-PCM": -353.3}, "energy_without_thermal_terms_by_ωB97M-V_kJ_per_mol": -436.4, "centre": "Ge2", "centre's_charge": 1.13, "centre's_neighbours": [{"atoms": "Ge2–Si5", "group": "SiH₃(O), which leaves", "length_ang": 3.202, "bond_order": 0, "charge": 1.01}, {"atoms": "Ge2–O1", "group": "O(Si)", "length_ang": 1.803, "bond_order": 0.71, "charge": -0.96, "hydrogen_bonds_accepted": 1}, {"atoms": "Ge2–O3", "group": "OH", "length_ang": 1.794, "bond_order": 0.77, "charge": -0.82, "hydrogen_bonds_accepted": 1}, {"atoms": "Ge2–Si4", "group": "SiH₃", "length_ang": 2.393, "bond_order": 0.91, "charge": 0.49}, {"atoms": "Ge2–Cl6", "group": "Cl", "length_ang": 2.203, "bond_order": 0.84, "charge": -0.35, "hydrogen_bonds_accepted": 0}]}], "barrier": {"at_25_C_kJ_per_mol": {"ωB97M-V": 81.1, "PBE0-D3(BJ)": 55.4, "r²SCAN-D4": 42.9, "LC-ωPBE-D3(BJ)": 92.4, "ωB97M-V in C-PCM": 81.5}, "range_over_the_methods_kJ_per_mol": 49.5, "that_range_as_percent_of_ωB97M-V's_barrier": 61, "by_ωB97M-V_it_runs": "from the separate reactants to saddle 1", "its_parts_by_ωB97M-V_kJ_per_mol": {"energy_in_a_vacuum": -3.1, "the_continuum": 25.6, "zero_point_energy": 6.4, "thermal_enthalpy": -0.2, "minus_T_times_entropy": 52.3}, "the_same_rise_by_the_structures'_B3LYP-D4_kJ_per_mol": 59.4}, "rates": [{"celsius": 25, "barrier_by_ωB97M-V_kJ_per_mol": 81.1, "log10_of_the_rate_per_second_with_1_mol_per_L_of_etchant": {"ωB97M-V": -1.4, "PBE0-D3(BJ)": 3.1, "r²SCAN-D4": 5.3, "LC-ωPBE-D3(BJ)": -3.4, "ωB97M-V in C-PCM": -1.5}, "log10_of_the_dilute_rate_constant_from_the_separate_reactants_by_ωB97M-V_L_per_mol_s": -1.4}, {"celsius": 80, "barrier_by_ωB97M-V_kJ_per_mol": 91.2, "log10_of_the_rate_per_second_with_1_mol_per_L_of_etchant": {"ωB97M-V": -0.6, "PBE0-D3(BJ)": 3.2, "r²SCAN-D4": 5.0, "LC-ωPBE-D3(BJ)": -2.3, "ωB97M-V in C-PCM": -0.7}}], "net_reaction": {"about": "That bond's reaction with the neutral reagent, between separate molecules in the continuum with no explicit water, each at 1 mol/L but for water, which is pure. The path's own products may differ from these, as by taking up water. Against eight measured equilibria, ωB97M-V's net reactions are 28 kJ/mol (109%) too favourable for the four in which HF replaces a borate's OH, and 6 (47%) off on average for the rest.", "smiles": "ClCl + [OH][Ge]([OH])([SiH3])[SiH3] >> [OH][Ge]([OH])([SiH3])[Cl] + [SiH3]Cl", "free_energy_at_25_C_kJ_per_mol": {"ωB97M-V": -351.1, "PBE0-D3(BJ)": -340.0, "r²SCAN-D4": -351.2, "LC-ωPBE-D3(BJ)": -348.8, "CCSD(T)": -348.5, "ωB97M-V in C-PCM": -348.4}, "energy_without_thermal_terms_by_ωB97M-V_kJ_per_mol": -352.8}, "starts_in_the_search": 7480, "series": ["Ge–SiH₃, with OH or SiH₃ on the centre, in which what changes is the number of SiH₃ groups on the centre", "Ge(SiH₃)–SiH₃, with H or OH on the centre, in which what changes is the number of OH groups on the centre", "Ge(SiH₃)–SiH₃, with OH or F on the centre, in which what changes is the number of F groups on the centre", "M(OH)₂ with two M′H₃ groups, one of which leaves, in which what changes is the elements M and M′", "Ge(SiH₃)(OH)₂–SiH₃ with each etchant"], "structures_ang": {"the separate cluster": ["O -0.869 -1.745 0.795", "Ge -0.064 -0.153 0.389", "O 0.074 0.758 1.970", "Si 2.197 -0.765 -0.128", "Si -1.464 1.079 -1.136", "H -1.830 -1.659 0.901", "H -0.764 1.171 2.234", "H 2.761 -1.532 1.010", "H 2.994 0.466 -0.354", "H 2.204 -1.599 -1.355", "H -0.835 2.392 -1.423", "H -1.609 0.303 -2.392", "H -2.795 1.282 -0.510"], "the reactants' complex": ["O 1.597 1.220 -0.805", "Ge 0.693 0.332 0.521", "O -1.028 0.178 -0.109", "Si 0.470 1.723 2.471", "Si 1.694 -1.855 0.528", "Cl -2.199 -1.410 1.365", "Cl -3.153 -2.761 2.626", "O 1.355 -0.070 -3.214", "O -2.716 2.306 0.309", "O -1.065 -1.091 -2.470", "H 1.359 2.160 -0.863", "H -1.077 -0.311 -0.981", "H 1.730 1.650 3.250", "H 0.219 3.118 2.034", "H -0.663 1.220 3.282", "H 1.237 -2.584 1.735", "H 1.265 -2.576 -0.695", "H 3.170 -1.712 0.549", "H 2.083 -0.706 -3.277", "H 1.518 0.426 -2.375", "H -3.184 2.078 1.126", "H -2.135 1.529 0.133", "H -0.997 -2.048 -2.334", "H -0.175 -0.813 -2.809"], "saddle 1": ["O 0.672 -0.354 1.031", "Ge -0.552 0.715 0.237", "O -2.108 0.238 0.991", "Si -0.263 3.065 0.642", "Si -0.903 -0.481 -2.049", "Cl 0.999 1.470 -2.116", "Cl 2.556 2.782 -2.947", "O 0.148 -3.026 0.906", "O 3.245 0.400 0.569", "O -2.502 -2.446 1.250", "H 0.427 -2.078 0.971", "H -2.265 -0.743 1.049", "H 1.191 3.342 0.648", "H -0.943 3.806 -0.445", "H -0.869 3.383 1.957", "H -1.698 0.280 -3.036", "H -1.791 -1.430 -1.326", "H 0.193 -1.259 -2.662", "H 1.609 -0.088 0.835", "H 0.556 -3.465 1.667", "H 3.286 1.368 0.501", "H 3.575 0.084 -0.287", "H -2.992 -2.799 0.491", "H -1.571 -2.763 1.123"], "the products' complex": ["O 0.838 -0.694 0.812", "Ge -0.361 -1.549 -0.229", "O -1.518 -0.288 -0.766", "Si 0.673 -2.733 -2.034", "Si 1.051 -0.509 2.450", "Cl -1.471 -2.826 1.182", "Cl -1.421 3.857 0.068", "O -2.561 1.160 1.193", "O -0.312 1.799 -1.740", "O 2.018 1.179 -0.917", "H -2.116 0.949 2.029", "H -1.951 0.202 0.001", "H 1.636 -3.667 -1.412", "H 1.339 -1.714 -2.874", "H -0.407 -3.440 -2.756", "H -0.189 0.013 3.076", "H 2.152 0.465 2.617", "H 1.414 -1.802 3.076", "H -2.217 2.052 0.939", "H 0.663 1.621 -1.438", "H -0.820 0.960 -1.458", "H -0.677 2.549 -1.148", "H 2.472 1.893 -0.442", "H 1.764 0.524 -0.229"]}, "run_times": ["search by a learned potential (OrbMol-v2) plus a model of solvation (24 atoms): 682 s on 32 vCPUs (Intel Xeon).", "convergence of saddles, with the descents to their ends, by B3LYP-D4 in C-PCM water, in PySCF (24 atoms): 1,117 s on 8 vCPUs (AMD EPYC).", "relaxation of the lowest candidates by B3LYP-D4 in C-PCM water, in PySCF, 2 runs (24 atoms): 333 to 432 s each on 8 vCPUs (AMD EPYC).", "vibrations by B3LYP-D4 in C-PCM water, in PySCF, 4 runs (13 to 24 atoms): 110 to 1,295 s each on 16 vCPUs (AMD EPYC, Intel Xeon).", "search by a learned potential (OrbMol-v2) plus a model of solvation, 2 runs (11 to 13 atoms): 35 to 191 s each on 16 vCPUs (AMD EPYC, Intel Xeon).", "relaxation of the lowest candidates by B3LYP-D4 in C-PCM water, in PySCF, 5 runs (2 to 13 atoms): 12 to 129 s each on 4 vCPUs (AMD EPYC).", "vibrations by B3LYP-D4 in C-PCM water, in PySCF, 4 runs (2 to 11 atoms): 7 to 176 s each on 4 vCPUs (AMD EPYC).", "search by a learned potential (OrbMol-v2) plus a model of solvation, 3 runs (2 to 10 atoms): 12 to 184 s each on 4 vCPUs (AMD EPYC).", "def2-TZVPD single points in PySCF, in four functionals in SMD water, and in ωB97M-V also in C-PCM and a vacuum, 8 runs (2 to 24 atoms): 25 to 1,550 s each on 4 vCPUs (AMD EPYC, Intel Xeon)."]}